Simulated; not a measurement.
{"formula": "Sc6PdIn2", "space_group": "P-62m", "property": "relaxed structure and formation energy", "method": {"name": "r²SCAN", "program": "dft", "known_error": "On alloys and other crystals with few anions or none in our tests, it missed measured formation enthalpies by 0.05 eV per atom and volumes by 1.5% on average. Its competing phases and elements may have used any of our builds. Put on one zero, their energies agreed within 0.13 meV per atom in nine of ten, but about one magnetic run in fifty ended in another state."}, "notes": ["A learned potential took the relaxation's first steps, and DFT finished it. No distortion of lower symmetry was looked for, except any that an order of spins or orbitals brings, so the crystal may be unstable against one.", "The hull is built from a list of measured and predicted phases of these elements, in the same method. Most of those were relaxed by a learned potential and then loosely by DFT, which in a few left the potential's cell as it was.", "In our tests the cohesive energies of 22 transition metals missed by 0.4 eV per atom on average, and a compound carries its elements' errors in proportion.", "The states at the Fermi level are averaged over about 0.1 eV.", "A label such as Sc1 counts that element's sites, in the structure's order.", "The formation energy is relative to hcp Sc (ferromagnetic in r²SCAN, unlike the real metal; the moments lower that metal by about 40 meV per Sc atom), fcc Pd (ferromagnetic in r²SCAN, unlike the real metal; the moments lower that metal by about 10 meV per Pd atom) and tetragonal In.", "Our list of phases has no other structure of this formula, so none was compared.", "r²SCAN can give a metal moments that are too large, or that the real one lacks, and can choose the wrong order."], "structure": {"cell": {"a": 8.201, "c": 3.52}, "sites": [["Sc", "3f", 0.3934, 0, 0], ["Sc", "3g", 0.7492, 0, 0.5], ["Pd", "1a", 0, 0, 0], ["In", "2d", "1/3", "2/3", 0.5]], "relaxed_in": "r²SCAN", "before_relaxation": {"source": "a calculated one from the Alexandria database", "space_group": "P-62m", "cell": {"a": 8.219, "c": 3.508}, "sites": [["Sc", "3f", 0.3865, 0, 0], ["Sc", "3g", 0.7451, 0, 0.5], ["Pd", "1a", 0, 0, 0], ["In", "2d", "1/3", "2/3", 0.5]]}}, "values": {"formation_energy_eV_per_atom": -0.518, "energy_above_hull_meV_per_atom": 20, "cohesive_energy_eV_per_atom": 4.19, "band_gap_eV": 0.0, "states_at_fermi_level_per_eV_per_atom": 0.67, "unenhanced_sommerfeld_coefficient_mJ_per_K2_per_mol_of_atoms": 1.57, "density_g_per_cm3": 4.91, "volume_Å3_per_atom": 22.79, "magnetic_order": "ferromagnetic", "kind_of_order_is_decided_in_this_method": true, "net_moment_μB_per_formula_unit": 3.33, "dimensions_of_bonding": 3, "is_polar": false, "nearest_neighbours_Å": {"Sc–Pd": 2.71, "Sc–In": 3.08}, "neighbours": {"Sc1": "4 In at 3.08 Å, 1 Pd at 3.23 Å and 8 Sc (4 at 3.33, 2 at 3.41 and 2 at 3.52 Å)", "Sc2": "2 Pd at 2.71 Å (81° apart), 2 In at 3.13 Å and 10 Sc at 3.33 to 3.56 Å", "Pd": "9 Sc (6 at 2.71 and 3 at 3.23 Å)", "In": "9 Sc (6 at 3.08 and 3 at 3.13 Å) and 2 In at 3.52 Å"}, "shortest_distances_of_other_pairs_Å": {"Pd–Pd": 3.52}, "lowest_mixture_of_other_formulas": [{"formula": "Sc2In", "space_group": "P6_3/mmc", "share_of_atoms": 0.667, "formation_energy_eV_per_atom": -0.477, "structure_is_from": "the Materials Project"}, {"formula": "Sc2Pd", "space_group": "Fd-3m", "share_of_atoms": 0.333, "formation_energy_eV_per_atom": -0.662, "structure_is_from": "the Materials Project"}], "energy_above_that_mixture_meV_per_atom": 20}, "run_times": {"relaxation_and_ground_state": ["The learned potential PET-MAD, first guess at the structure, which DFT may not use (9 atoms): 11 s on 4 vCPUs (AMD EPYC).", "r²SCAN single point, 7 runs (9 atoms): from 13 s (250 k-points, light settings) to 72 s (504 k-points, spin-polarised) on 4 vCPUs (AMD EPYC), summing to 4.3 min.", "r²SCAN single point, 3 runs (18 atoms, spin-polarised): from 54 s (5×5×5 k-mesh, light settings) to 64 s (180 k-points, light settings) on 16 vCPUs (AMD EPYC), summing to 2.9 min.", "r²SCAN relaxation, 2 runs (spin-polarised, 5 steps): 18 s (9 atoms, 275 k-points) and 1.8 min (18 atoms, 216 k-points) on 16 vCPUs (AMD EPYC).", "r²SCAN single point (9 atoms, 250 k-points, spin-polarised, light settings): 11 min on 4 vCPUs (AMD EPYC).", "r²SCAN single point with band energies (9 atoms, 504 k-points, bands at 118 k-points, spin-polarised): 35 s on 16 vCPUs (AMD EPYC).", "Together these used 2.5 vCPU-hours."]}}